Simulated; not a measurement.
{"formula": "BiCd4O(BO3)3", "space_group": "Cm", "property": "phonon spectrum", "method": {"name": "harmonic phonons by finite displacements in r²SCAN", "program": "Our DFT code for the forces and phonopy 4.13 for the dynamical matrices, with our own scripts for the force constants, their interpolation and the sums", "known_error": "In our tests of r²SCAN, 11 of 136 crystals with a measured structure had an imaginary mode, and in 7 crystals whose lowest mode was at 20i to 73i cm⁻¹, VASP's lay within 9 cm⁻¹ of it. Those tests had phonopy's usual interpolation, and not this one, which hasn't been tested against measurement. It's least sure for the softest sound waves, which it can make too stiff or too soft, above all in layers, chains or molecules."}, "notes": ["The force constants are from frozen waves at 6 distinct wavevectors, on a superlattice that is at least 7 Å across.", "The LO–TO splitting is from Born charges and ε∞ found by perturbation theory in our DFT code with r²SCAN.", "The optical frequencies at Γ are without the shift of the longitudinal modes.", "The zone's boundary is listed only where a wave doubles the cell.", "A negative frequency is an imaginary one.", "Wavevectors q are in the reciprocal axes of the conventional cell. After ≡ comes the shortest equivalent one.", "The vibrations are calculated without spin–orbit coupling, which can shift them with such heavy atoms."], "caution": "Some of these results are doubtful; see the notes after them.", "values": {"has_imaginary_modes": true, "most_imaginary_frequency_cm-1": -46, "most_imaginary_at": "Γ", "highest_frequency_cm-1": 1343, "optical_frequencies_at_gamma_cm-1": [-46, 51, 63, 72, 79, 83, 89, 101, 102, 120, 126, 150, 154, 169, 172, 174, 193, 203, 215, 222, 232, 235, 248, 250, 260, 271, 287, 302, 316, 335, 345, 370, 434, 568, 576, 583, 590, 601, 612, 716, 716, 720, 920, 923, 939, 1199, 1220, 1249, 1257, 1267, 1341], "highest_longitudinal_frequency_at_gamma_cm-1": 1342, "frequencies_at_zone_boundary_cm-1": {"q = (1/2, 1/2, 1/2)": [-33, 32, 50, 71, 78, 81, 87, 97, 103, 106, 107, 122, 128, 140, 150, 153, 158, 167, 174, 194, 197, 221, 231, 244, 260, 274, 275, 283, 303, 311, 319, 329, 339, 377, 386, 430, 570, 574, 582, 590, 595, 603, 733, 734, 749, 917, 918, 931, 1196, 1198, 1210, 1247, 1276, 1278], "q = (1, 0, 0) ≡ (0, 1, 0)": [-19, 38, 43, 49, 49, 66, 70, 83, 85, 91, 94, 114, 116, 132, 146, 148, 159, 176, 180, 183, 195, 219, 223, 239, 240, 241, 257, 268, 285, 308, 312, 335, 341, 347, 387, 435, 567, 579, 583, 591, 602, 616, 716, 718, 720, 920, 923, 939, 1211, 1223, 1249, 1270, 1328, 1339], "q = (0, 0, 1/2)": [-10, 25, 59, 72, 78, 82, 87, 96, 107, 112, 114, 114, 127, 132, 150, 153, 162, 168, 175, 183, 187, 207, 236, 240, 243, 278, 283, 296, 298, 307, 312, 331, 350, 382, 386, 430, 567, 575, 580, 594, 596, 601, 732, 734, 749, 916, 919, 930, 1196, 1202, 1206, 1248, 1271, 1280], "q = (1/2, 1/2, 0)": [21, 41, 46, 52, 60, 62, 65, 74, 87, 94, 101, 107, 121, 131, 142, 150, 156, 162, 170, 194, 199, 213, 226, 243, 247, 256, 264, 266, 280, 304, 315, 327, 342, 353, 375, 449, 564, 575, 583, 598, 604, 612, 715, 717, 720, 921, 921, 940, 1212, 1229, 1251, 1270, 1329, 1342], "q = (1, 0, 1/2) ≡ (0, 1, 1/2)": [28, 46, 61, 68, 72, 81, 87, 91, 99, 104, 118, 120, 121, 132, 136, 152, 174, 174, 183, 184, 200, 230, 231, 241, 259, 263, 281, 282, 298, 302, 318, 333, 349, 378, 390, 428, 567, 578, 581, 586, 597, 604, 733, 734, 749, 916, 919, 931, 1187, 1202, 1215, 1243, 1271, 1285]}, "dispersion_cm-1": {"(ζ, 0, 0)": {"ζ = 0": [-46, 0, 0, 0, 52, 64, 72, 79, 83, 89, 101, 103, 122, 126, 150, 154, 169, 173, 175, 193, 205, 219, 230, 232, 235, 250, 259, 271, 274, 302, 316, 327, 345, 353, 370, 456, 568, 576, 584, 592, 601, 614, 716, 716, 720, 920, 923, 939, 1220, 1231, 1257, 1259, 1324, 1341], "ζ = 1/2*": [-2, 37, 37, 56, 61, 62, 66, 77, 82, 95, 100, 106, 125, 129, 145, 146, 158, 163, 169, 196, 197, 219, 220, 242, 245, 259, 262, 267, 280, 304, 319, 323, 341, 354, 375, 450, 563, 577, 581, 599, 603, 613, 715, 717, 720, 921, 921, 940, 1214, 1228, 1250, 1270, 1329, 1341], "ζ = 1": [-19, 38, 43, 49, 49, 66, 70, 83, 85, 91, 94, 114, 116, 132, 146, 148, 159, 176, 180, 183, 195, 219, 223, 239, 240, 241, 257, 268, 285, 308, 312, 335, 341, 347, 387, 435, 567, 579, 583, 591, 602, 616, 716, 718, 720, 920, 923, 939, 1211, 1223, 1249, 1270, 1328, 1339]}, "(0, ζ, 0)": {"ζ = 0": [-40, 0, 0, 0, 51, 63, 72, 79, 83, 92, 102, 103, 120, 128, 154, 156, 172, 174, 186, 196, 203, 215, 222, 235, 248, 248, 260, 269, 287, 293, 311, 335, 340, 345, 389, 434, 571, 578, 583, 590, 602, 612, 716, 718, 720, 920, 923, 939, 1199, 1247, 1249, 1267, 1319, 1342], "ζ = 1/2*": [-24, 22, 31, 44, 57, 60, 69, 74, 83, 88, 105, 106, 116, 133, 148, 156, 164, 175, 183, 188, 201, 218, 221, 236, 244, 249, 255, 268, 284, 304, 311, 336, 341, 346, 388, 434, 569, 576, 587, 588, 602, 614, 716, 718, 720, 920, 923, 939, 1203, 1235, 1251, 1268, 1323, 1341], "ζ = 1": [-19, 38, 43, 49, 49, 66, 70, 83, 85, 91, 94, 114, 116, 132, 146, 148, 159, 176, 180, 183, 195, 219, 223, 239, 240, 241, 257, 268, 285, 308, 312, 335, 341, 347, 387, 435, 567, 579, 583, 591, 602, 616, 716, 718, 720, 920, 923, 939, 1211, 1223, 1249, 1270, 1328, 1339]}, "(0, 0, ζ)": {"ζ = 0": [-46, 0, 0, 0, 63, 65, 72, 79, 83, 89, 101, 104, 126, 126, 150, 164, 169, 172, 193, 202, 215, 216, 232, 235, 245, 250, 250, 271, 285, 302, 311, 316, 337, 370, 387, 436, 568, 576, 584, 591, 601, 612, 716, 718, 734, 920, 923, 939, 1199, 1220, 1254, 1257, 1289, 1341], "ζ = 1/4*": [-37, 48, 49, 63, 81, 87, 89, 97, 102, 107, 118, 119, 132, 141, 150, 150, 158, 161, 198, 200, 212, 228, 231, 236, 261, 269, 271, 283, 284, 297, 307, 325, 328, 379, 389, 411, 567, 574, 581, 593, 600, 606, 725, 729, 739, 918, 919, 934, 1195, 1215, 1229, 1249, 1283, 1306], "ζ = 1/2": [-10, 25, 59, 72, 78, 82, 87, 96, 107, 112, 114, 114, 127, 132, 150, 153, 162, 168, 175, 183, 187, 207, 236, 240, 243, 278, 283, 296, 298, 307, 312, 331, 350, 382, 386, 430, 567, 575, 580, 594, 596, 601, 732, 734, 749, 916, 919, 930, 1196, 1202, 1206, 1248, 1271, 1280]}}, "density_of_states": {"bin_width_cm-1": 100, "percent_of_modes": [15, 21, 17, 11, 2, 8, 3, 6, 0, 6, 0, 1, 9, 2], "percent_imaginary": 1.2}, "mean_frequency_cm-1": null, "zero_point_energy_meV_per_atom": null, "vibrational_entropy_J_per_K_mol_atoms": null, "isochoric_heat_capacity_J_per_K_mol_atoms": null}, "structure": {"cell": {"a": 8.003, "b": 15.795, "c": 3.533, "beta": 99.86}, "sites": [["Bi", "2a", 0.0052, 0, -0.0053], ["Cd", "4b", 0.1482, 0.3854, 0.3417], ["Cd", "4b", 0.272, 0.1814, 0.6478], ["B", "2a", 0.3859, 0, 0.719], ["B", "4b", 0.4583, 0.3012, 0.0948], ["O", "2a", 0.213, 0, 0.5936], ["O", "2a", 0.8183, 0, 0.4242], ["O", "4b", 0.098, 0.1464, 0.0827], ["O", "4b", 0.3008, 0.3229, 0.898], ["O", "4b", 0.4785, 0.2298, 0.3165], ["O", "4b", 0.4696, 0.0763, 0.7789]], "relaxed_in": "r²SCAN", "starting_structure": "a measured one from the Crystallography Open Database"}, "ground_state": {"method": "r²SCAN", "program": "our DFT code", "energy_above_hull_meV_per_atom": 3, "magnetic_order": "none"}, "notes_on_the_results": {"notes": ["For the interpolation, each force constant, apart from the dipoles' part, which is summed by Ewald's method, is shared among its pair's periodic images, with weights that fall as the seventh power of their distance, and the shares are then adjusted to meet Born and Huang's conditions of rotational invariance and zero stress. That leaves the modes at the superlattice's own wavevectors as they were calculated.", "There are imaginary modes at 4 of the 6 wavevectors that were calculated. The lowest calculated mode is 46i cm⁻¹ at Γ. It has 61% of its kinetic energy on O and 30% on Cd. O moves furthest. So the crystal would distort at 0 K, unless zero-point motion prevents it. Heat can make such a structure stable, which harmonic phonons can't show.", "The sums over the modes don't count as values, since they need every mode to be real. With every imaginary mode, which is 1.2% of all, taken as a real one of the same size, the sums over the zone give a mean frequency of 424 cm⁻¹, a zero-point energy of 78.9 meV per atom, and at 298 K an entropy of 22.9 and a heat capacity of 17.8 J/(K·mol of atoms). The lowest gap in the spectrum runs from 456 to 562 cm⁻¹.", "The dispersion's lines are in the reciprocal axes of the conventional cell, and run from Γ up to the wave that doubles the primitive cell. A point with * is interpolated, which is least sure for the lowest branches, and can make a real mode imaginary, or an imaginary one real. At ζ = 0 the longitudinal modes have their shift for that direction. On a superlattice under 10 Å across, a low mode with * can be off by half or more, as one was in our test of HfVGe.", "The remaining notes are on the crystal's structure and ground state.", "Without spin–orbit coupling, a wide gap in r²SCAN of an oxide of Bi is typically within about 10% of the measured edge of absorption."]}, "run_times": {"this_property": ["Our DFT code, r²SCAN single point (18 atoms, 80 k-points): 35 s on 4 vCPUs (AMD EPYC).", "Our DFT code, r²SCAN single point, 253 runs: from 6 s (18 atoms, 80 k-points) to 28 s (36 atoms, 40 k-points) on 16 vCPUs (AMD EPYC), summing to 72 min.", "Our DFT code, r²SCAN DFPT permittivity and Born charges with their ground state (18 atoms, 48 k-points, further k-points of its own for the field's response): 32 s on 4 vCPUs (AMD EPYC 9R45).", "phonopy, phonon spectrum and thermal properties from given force constants (18 atoms): 25 s on 4 vCPUs (Intel Xeon).", "phonopy, phonon spectrum and thermal properties from given force constants (18 atoms): 80 s on 1 vCPU (Intel Xeon).", "phonopy, phonon density of states from given force constants (18 atoms): 30 s on 1 vCPU (Intel Xeon).", "phonopy, phonon dispersion from given force constants (18 atoms): 1 s on 1 vCPU (Intel Xeon).", "Together these used 19 vCPU-hours."]}}